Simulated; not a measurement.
{"formula": "Ge4SiS6", "space_group": "Cc", "property": "infrared spectrum", "method": {"name": "r²SCAN+rVV10, from the harmonic vibrations at Γ and the Born charges, with the response to a field in r²SCAN", "program": "dft", "known_error": "In our tests of r²SCAN on 200 measured infrared and Raman lines of 41 crystals, half of the frequencies were within 1.6% and nine in ten within 7%, soft ones worst, but no intensity was compared with a measurement."}, "notes": ["By symmetry, the optical modes are 31A′ + 32A″, seen in both Raman and infrared spectra.", "Only a few kinds of bond are examined in naming a mode's motion, so it may also stretch others.", "The lines are at their harmonic, transverse frequencies. Stability away from Γ wasn't calculated. Intensities are areas, averaged over directions and for a mole of the formula as it's written. A relative one has the largest as 100. Brackets give the direction of the field that is absorbed. Only the main shares of the kinetic energy are given.", "The remaining notes are on the crystal's structure and ground state.", "The gap in r²SCAN+rVV10 is typically 20 to 30% too narrow, by our tests."], "values": {"infrared_active_lines": 63, "strongest_line_cm-1": 482, "its_intensity_km_per_mol": 517, "total_intensity_km_per_mol": 4736, "highest_polar_longitudinal_frequency_cm-1": 557, "lines": [{"frequency_cm-1": 28, "symmetry": "A′ (⊥ b)", "relative_intensity": 0, "raman_active": true, "kinetic_energy": "Ge 69%, S 28%"}, {"frequency_cm-1": 32, "symmetry": "A″ (∥ b)", "relative_intensity": 0, "raman_active": true, "kinetic_energy": "Ge 66%, S 34%"}, {"frequency_cm-1": 50, "symmetry": "A″ (∥ b)", "relative_intensity": 0, "raman_active": true, "kinetic_energy": "Ge 65%, S 31%"}, {"frequency_cm-1": 56, "symmetry": "A′ (⊥ b)", "relative_intensity": 1, "raman_active": true, "kinetic_energy": "Ge 68%, S 27%"}, {"frequency_cm-1": 65, "symmetry": "A″ (∥ b)", "relative_intensity": 0, "raman_active": true, "kinetic_energy": "Ge 71%, S 27%"}, {"frequency_cm-1": 66, "symmetry": "A″ (∥ b)", "relative_intensity": 0, "raman_active": true, "kinetic_energy": "Ge 63%, S 33%"}, {"frequency_cm-1": 69, "symmetry": "A′ (⊥ b)", "relative_intensity": 0, "raman_active": true, "kinetic_energy": "Ge 71%, S 27%"}, {"frequency_cm-1": 70, "symmetry": "A″ (∥ b)", "relative_intensity": 0, "raman_active": true, "kinetic_energy": "Ge 70%, S 25%"}, {"frequency_cm-1": 77, "symmetry": "A′ (⊥ b)", "relative_intensity": 2, "raman_active": true, "kinetic_energy": "Ge 79%, S 20%"}, {"frequency_cm-1": 80, "symmetry": "A′ (⊥ b)", "relative_intensity": 2, "raman_active": true, "kinetic_energy": "Ge 56%, S 41%"}, {"frequency_cm-1": 81, "symmetry": "A″ (∥ b)", "relative_intensity": 0, "raman_active": true, "kinetic_energy": "Ge 71%, S 27%"}, {"frequency_cm-1": 82, "symmetry": "A′ (⊥ b)", "relative_intensity": 5, "raman_active": true, "kinetic_energy": "Ge 54%, S 45%"}, {"frequency_cm-1": 89, "symmetry": "A″ (∥ b)", "relative_intensity": 10, "raman_active": true, "kinetic_energy": "S 62%, Ge 37%"}, {"frequency_cm-1": 92, "symmetry": "A″ (∥ b)", "relative_intensity": 0, "raman_active": true, "kinetic_energy": "Ge 63%, S 32%"}, {"frequency_cm-1": 97, "symmetry": "A′ (⊥ b)", "relative_intensity": 3, "raman_active": true, "kinetic_energy": "S 53%, Ge 43%"}, {"frequency_cm-1": 107, "symmetry": "A′ (⊥ b)", "relative_intensity": 8, "raman_active": true, "kinetic_energy": "S 49%, Ge 48%"}, {"frequency_cm-1": 109, "symmetry": "A″ (∥ b)", "relative_intensity": 0, "raman_active": true, "kinetic_energy": "Ge 68%, S 30%"}, {"frequency_cm-1": 114, "symmetry": "A″ (∥ b)", "relative_intensity": 3, "raman_active": true, "kinetic_energy": "S 79%, Ge 17%"}, {"frequency_cm-1": 119, "symmetry": "A″ (∥ b)", "relative_intensity": 11, "raman_active": true, "kinetic_energy": "Ge 67%, S 30%"}, {"frequency_cm-1": 119, "symmetry": "A′ (⊥ b)", "relative_intensity": 0, "raman_active": true, "kinetic_energy": "Ge 71%, S 27%"}, {"frequency_cm-1": 126, "symmetry": "A′ (⊥ b)", "relative_intensity": 4, "raman_active": true, "kinetic_energy": "Ge 66%, S 34%"}, {"frequency_cm-1": 128, "symmetry": "A″ (∥ b)", "relative_intensity": 2, "raman_active": true, "kinetic_energy": "Ge 61%, S 34%"}, {"frequency_cm-1": 134, "symmetry": "A′ (⊥ b)", "relative_intensity": 0, "raman_active": true, "kinetic_energy": "S 55%, Ge 38%"}, {"frequency_cm-1": 140, "symmetry": "A′ (⊥ b)", "relative_intensity": 2, "raman_active": true, "kinetic_energy": "S 64%, Ge 29%"}, {"frequency_cm-1": 147, "symmetry": "A″ (∥ b)", "relative_intensity": 8, "raman_active": true, "kinetic_energy": "S 55%, Ge 43%"}, {"frequency_cm-1": 152, "symmetry": "A′ (⊥ b)", "relative_intensity": 7, "raman_active": true, "kinetic_energy": "Ge 55%, S 41%"}, {"frequency_cm-1": 159, "symmetry": "A″ (∥ b)", "relative_intensity": 0, "raman_active": true, "kinetic_energy": "S 53%, Ge 43%"}, {"frequency_cm-1": 159, "symmetry": "A′ (⊥ b)", "relative_intensity": 11, "raman_active": true, "kinetic_energy": "S 56%, Ge 34%"}, {"frequency_cm-1": 167, "symmetry": "A″ (∥ b)", "relative_intensity": 7, "raman_active": true, "kinetic_energy": "S 54%, Ge 34%"}, {"frequency_cm-1": 168, "symmetry": "A′ (⊥ b)", "relative_intensity": 51, "raman_active": true, "kinetic_energy": "Ge 47%, S 40%"}, {"frequency_cm-1": 175, "symmetry": "A″ (∥ b)", "relative_intensity": 4, "raman_active": true, "kinetic_energy": "S 48%, Ge 32%, Si 20%"}, {"frequency_cm-1": 196, "symmetry": "A″ (∥ b)", "relative_intensity": 45, "raman_active": true, "kinetic_energy": "S 57%, Ge 40%"}, {"frequency_cm-1": 197, "symmetry": "A′ (⊥ b)", "relative_intensity": 3, "raman_active": true, "kinetic_energy": "S 60%, Ge 37%"}, {"frequency_cm-1": 210, "symmetry": "A′ (⊥ b)", "relative_intensity": 3, "raman_active": true, "kinetic_energy": "S 71%, Ge 21%"}, {"frequency_cm-1": 213, "symmetry": "A″ (∥ b)", "relative_intensity": 18, "raman_active": true, "kinetic_energy": "S 72%, Ge 21%"}, {"frequency_cm-1": 222, "symmetry": "A′ (⊥ b)", "relative_intensity": 0, "raman_active": true, "kinetic_energy": "S 67%, Ge 32%"}, {"frequency_cm-1": 224, "symmetry": "A″ (∥ b)", "relative_intensity": 10, "raman_active": true, "kinetic_energy": "S 62%, Ge 37%"}, {"frequency_cm-1": 229, "symmetry": "A″ (∥ b)", "relative_intensity": 0, "raman_active": true, "kinetic_energy": "S 77%, Ge 18%"}, {"frequency_cm-1": 234, "symmetry": "A′ (⊥ b)", "relative_intensity": 15, "raman_active": true, "kinetic_energy": "S 72%, Ge 24%"}, {"frequency_cm-1": 236, "symmetry": "A′ (⊥ b)", "relative_intensity": 49, "raman_active": true, "kinetic_energy": "S 78%, Ge 21%"}, {"frequency_cm-1": 242, "symmetry": "A″ (∥ b)", "relative_intensity": 20, "raman_active": true, "kinetic_energy": "S 81%, Ge 16%"}, {"frequency_cm-1": 249, "symmetry": "A′ (⊥ b)", "relative_intensity": 14, "raman_active": true, "kinetic_energy": "S 88%"}, {"frequency_cm-1": 254, "symmetry": "A″ (∥ b)", "relative_intensity": 19, "raman_active": true, "kinetic_energy": "S 80%, Ge 20%"}, {"frequency_cm-1": 260, "symmetry": "A′ (⊥ b)", "relative_intensity": 25, "raman_active": true, "kinetic_energy": "S 79%, Ge 17%"}, {"frequency_cm-1": 261, "symmetry": "A″ (∥ b)", "relative_intensity": 22, "raman_active": true, "kinetic_energy": "S 78%, Ge 15%"}, {"frequency_cm-1": 273, "symmetry": "A′ (⊥ b)", "relative_intensity": 19, "raman_active": true, "kinetic_energy": "S 69%, Ge 29%"}, {"frequency_cm-1": 274, "symmetry": "A″ (∥ b)", "relative_intensity": 0, "raman_active": true, "kinetic_energy": "S 65%, Ge 34%"}, {"frequency_cm-1": 286, "symmetry": "A″ (∥ b)", "relative_intensity": 4, "raman_active": true, "kinetic_energy": "S 81%, Ge 17%"}, {"frequency_cm-1": 290, "symmetry": "A′ (⊥ b)", "relative_intensity": 7, "raman_active": true, "kinetic_energy": "S 79%, Ge 17%"}, {"frequency_cm-1": 298, "symmetry": "A′ (⊥ b)", "relative_intensity": 7, "raman_active": true, "kinetic_energy": "S 83%, Ge 16%"}, {"frequency_cm-1": 299, "symmetry": "A″ (∥ b)", "relative_intensity": 9, "raman_active": true, "kinetic_energy": "S 79%, Ge 19%"}, {"frequency_cm-1": 321, "symmetry": "A′ (⊥ b)", "relative_intensity": 77, "raman_active": true, "kinetic_energy": "S 82%, Ge 18%"}, {"frequency_cm-1": 322, "symmetry": "A″ (∥ b)", "relative_intensity": 14, "raman_active": true, "kinetic_energy": "S 83%, Ge 16%"}, {"frequency_cm-1": 356, "symmetry": "A′ (⊥ b)", "relative_intensity": 69, "raman_active": true, "kinetic_energy": "S 82%, Ge 18%"}, {"frequency_cm-1": 369, "symmetry": "A″ (∥ b)", "relative_intensity": 46, "raman_active": true, "kinetic_energy": "S 82%, Ge 17%"}, {"frequency_cm-1": 387, "symmetry": "A″ (∥ b)", "relative_intensity": 1, "raman_active": true, "kinetic_energy": "S 97%"}, {"frequency_cm-1": 390, "symmetry": "A′ (⊥ b)", "relative_intensity": 3, "raman_active": true, "kinetic_energy": "S 98%"}, {"frequency_cm-1": 479, "symmetry": "A′ (⊥ b)", "relative_intensity": 16, "raman_active": true, "kinetic_energy": "Si 59%, S 40%", "motion": "stretches Si–S"}, {"frequency_cm-1": 482, "symmetry": "A″ (∥ b)", "relative_intensity": 100, "raman_active": true, "kinetic_energy": "Si 59%, S 40%", "motion": "stretches Si–S"}, {"frequency_cm-1": 506, "symmetry": "A′ (⊥ b)", "relative_intensity": 63, "raman_active": true, "kinetic_energy": "Si 63%, S 37%", "motion": "stretches Si–S"}, {"frequency_cm-1": 509, "symmetry": "A″ (∥ b)", "relative_intensity": 8, "raman_active": true, "kinetic_energy": "Si 63%, S 36%", "motion": "stretches Si–S"}, {"frequency_cm-1": 544, "symmetry": "A′ (⊥ b)", "relative_intensity": 74, "raman_active": true, "kinetic_energy": "Si 65%, S 34%", "motion": "stretches Si–S"}, {"frequency_cm-1": 555, "symmetry": "A″ (∥ b)", "relative_intensity": 11, "raman_active": true, "kinetic_energy": "Si 64%, S 36%", "motion": "stretches Si–S"}]}, "structure": {"cell": {"a": 13.762, "b": 6.585, "c": 12.298, "beta": 110.94}, "sites": [["Ge", "4a", 0, 0.0534, 0], ["Ge", "4a", 0.0424, 0.3742, 0.2851], ["Ge", "4a", 0.2261, 0.2797, 0.7194], ["Ge", "4a", 0.3701, 0.0943, 0.0613], ["Si", "4a", 0.3175, 0.2331, 0.2897], ["S", "4a", 0.0644, 0.2469, 0.4642], ["S", "4a", 0.2306, 0.2474, 0.11], ["S", "4a", 0.2505, 0.0004, 0.8622], ["S", "4a", 0.3068, 0.4968, 0.3863], ["S", "4a", 0.3717, 0.2288, 0.6609], ["S", "4a", 0.4812, 0.2301, 0.3225]], "relaxed_in": "r²SCAN+rVV10", "starting_structure": "a calculated one from the Alexandria database"}, "ground_state": {"method": "r²SCAN+rVV10", "program": "dft", "energy_above_hull_meV_per_atom": 123, "magnetic_order": "none"}, "notes_on_the_results": {"notes": ["The Born charges, as means over directions and each element's atoms, are 2.37 for Ge, 2.68 for Si and −2.03 for S. A line's dipole needn't follow from the mean Born charges, since their principal values run from 1.23 to 3.88 for Ge, from 2.02 to 3.36 for Si and from −4.02 to −0.55 for S."]}, "run_times": {"this_property": ["r²SCAN+rVV10 finite-difference Γ-point phonons with their ground state (22 atoms, 30 k-points): 17 s on one H100 GPU.", "r²SCAN DFPT permittivity and Born charges with their ground state (22 atoms, 30 k-points, further k-points of its own for the field's response): 28 s on 16 vCPUs (AMD EPYC).", "Together these used 7.5 vCPU-minutes and 17 s of an H100."]}}